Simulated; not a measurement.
{"formula": "Pd2PtSb4", "space_group": "C2/m", "property": "plasma frequency and Fermi velocity", "method": {"name": "r²SCAN", "program": "The DFT code and BoltzTraP2 26.3.1", "known_error": "In our tests on 28 metals, its plasma frequencies missed the measured ones by 13% in the median and were mostly too high, most of all in the magnets Fe and FeSn, at 1.7 and 2.6 times the measured."}, "notes": ["BoltzTraP2 interpolated the bands from 1009 irreducible k-points. The sums over the Fermi surface are at 300 K, without spin–orbit coupling. The plasma frequency is Drude's, unscreened. All electrons are taken to have one mean free path λ, which isn't calculated. Correlations that make electrons heavier are left out."], "structure": {"cell": {"a": 12.599, "b": 4.12, "c": 6.881, "beta": 119.72}, "sites": [["Pd", "4i", 0.2686, 0, 0.2919], ["Pt", "2a", 0, 0, 0], ["Sb", "4i", 0.1084, 0, 0.4565], ["Sb", "4i", 0.3645, 0, 0.0168]], "relaxed_in": "r²SCAN", "starting_structure": "a calculated one from the Alexandria database"}, "values": {"plasma_frequency_eV": 4.83, "rms_fermi_velocity_1e5_m_per_s": 7.49, "resistivity_times_mean_free_path_1e-16_ohm_m2": 16.8, "lowest_plasma_frequency_eV": 3.57, "highest_plasma_frequency_eV": 6.0, "resistivity_times_mean_free_path_along_best_axis_1e-16_ohm_m2": 11.6, "resistivity_times_mean_free_path_along_worst_axis_1e-16_ohm_m2": 28.6}, "ground_state": {"method": "r²SCAN", "program": "dft", "energy_above_hull_meV_per_atom": 84, "magnetic_order": "none"}, "notes_on_the_results": {"notes": ["The plasma frequency is 6.00 eV along b, 4.62 along c and 3.57 normal to the bc plane, with a root mean square of 4.83. On their own k-mesh, these sums have 0.35 states per eV and atom at the Fermi level.", "The resistivity times λ is 11.6 × 10⁻¹⁶ Ω m² along b, 17.4 at 4° from c and 28.6 at 4° from the normal to the bc plane, with a harmonic mean of 16.8."]}, "run_times": {"this_property": ["r²SCAN single point with band energies, 5 runs (7 atoms, 288 k-points): from 9 s (bands at 320 k-points) to 21 s (bands at 1,009 k-points) on 16 vCPUs (AMD EPYC), summing to 67 s.", "BoltzTraP2, band interpolation and Boltzmann transport, 3 runs (7 atoms, 5 bands): from 8 s (1,009 irreducible k-points) to 15 s (144 irreducible k-points) on 4 vCPUs (AMD EPYC), summing to 37 s.", "Together these used 20 vCPU-minutes."]}}